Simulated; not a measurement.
{"formula": "MoFeNi14", "space_group": "P4/mmm", "property": "relaxed structure and formation energy", "method": {"name": "r²SCAN", "program": "dft", "known_error": "On magnetic metals in our tests, it missed measured formation enthalpies by 0.08 eV per atom and volumes by 2% on average. Its competing phases and elements may have used any of our builds. Put on one zero, their energies agreed within 0.13 meV per atom in nine of ten, but about one magnetic run in fifty ended in another state."}, "notes": ["A learned potential took the relaxation's first steps, and DFT finished it. No distortion of lower symmetry was looked for, except any that an order of spins or orbitals brings, so the crystal may be unstable against one.", "The hull is built from a list of measured and predicted phases of these elements, in the same method. Most of those were relaxed by a learned potential and then loosely by DFT, which in a few left the potential's cell as it was.", "In our tests the cohesive energies of 22 transition metals missed by 0.4 eV per atom on average, and a compound carries its elements' errors in proportion.", "The states at the Fermi level are averaged over about 0.1 eV.", "A label such as Ni1 counts that element's sites, in the structure's order.", "The formation energy is relative to bcc Mo, ferromagnetic bcc Fe and ferromagnetic fcc Ni.", "Our list of phases has no other structure of this formula, so none was compared.", "r²SCAN puts the magnetic metals Cr, Fe and Co too low in energy beside many of their compounds, so one that has been made can seem unstable, most of all where that element is among its competing phases. In our tests, the formation energies of CoSb, Co₂P, Zr₂Co, HfCo₂, FeGe, FeSi and Cr₃Si lay about 0.1 to 0.2 eV per atom above measured ones, but those of Pt's alloys with Cr or Fe (CrPt₃, FePt, FePt₃ and Fe₃Pt) lay about as far below.", "r²SCAN can give a metal moments that are too large, or that the real one lacks, and can choose the wrong order."], "structure": {"cell": {"a": 4.985, "c": 7.01}, "sites": [["Mo", "1a", 0, 0, 0], ["Fe", "1c", 0.5, 0.5, 0], ["Ni", "1b", 0, 0, 0.5], ["Ni", "1d", 0.5, 0.5, 0.5], ["Ni", "2e", 0, 0.5, 0.5], ["Ni", "2f", 0, 0.5, 0], ["Ni", "8r", 0.2515, 0.2515, 0.2534]], "relaxed_in": "r²SCAN", "before_relaxation": {"source": "a calculated one from the Alexandria database", "space_group": "P4/mmm", "cell": {"a": 5.037, "c": 7.077}, "sites": [["Mo", "1a", 0, 0, 0], ["Fe", "1c", 0.5, 0.5, 0], ["Ni", "1b", 0, 0, 0.5], ["Ni", "1d", 0.5, 0.5, 0.5], ["Ni", "2e", 0, 0.5, 0.5], ["Ni", "2f", 0, 0.5, 0], ["Ni", "8r", 0.2515, 0.2515, 0.2524]]}}, "values": {"formation_energy_eV_per_atom": -0.004, "energy_above_hull_meV_per_atom": 43, "cohesive_energy_eV_per_atom": 4.72, "band_gap_eV": 0.0, "states_at_fermi_level_per_eV_per_atom": 1.11, "unenhanced_sommerfeld_coefficient_mJ_per_K2_per_mol_of_atoms": 2.61, "density_g_per_cm3": 9.28, "volume_Å3_per_atom": 10.89, "magnetic_order": "ferromagnetic", "kind_of_order_is_decided_in_this_method": true, "net_moment_μB_per_formula_unit": 10.95, "dimensions_of_bonding": 3, "is_polar": false, "nearest_neighbours_Å": {"Ni–Ni": 2.46, "Fe–Ni": 2.49, "Mo–Ni": 2.49}, "neighbours": {"Mo": "12 Ni (4 at 2.49 and 8 at 2.51 Å) [cuboctahedron]", "Fe": "12 Ni at 2.49 Å [cuboctahedron]", "Ni1, Ni2 and Ni3": "12 Ni at 2.46 to 2.49 Å [cuboctahedron]", "Ni4": "2 Mo at 2.49 Å, 2 Fe at 2.49 Å and 8 Ni at 2.50 Å [cuboctahedron]", "Ni5": "10 Ni at 2.46 to 2.51 Å, 1 Fe at 2.49 Å and 1 Mo at 2.51 Å [cuboctahedron]"}, "shortest_distances_of_other_pairs_Å": {"Mo–Fe": 3.53}, "lowest_mixture_of_other_formulas": [{"formula": "FeNi8", "space_group": "I4/mmm", "share_of_atoms": 0.562, "formation_energy_eV_per_atom": -0.06, "structure_is_from": "Alexandria"}, {"formula": "MoNi3", "space_group": "Pmmn", "share_of_atoms": 0.25, "formation_energy_eV_per_atom": -0.054, "structure_is_from": "the Materials Project"}, {"formula": "Ni", "share_of_atoms": 0.188}], "energy_above_that_mixture_meV_per_atom": 43}, "run_times": {"relaxation_and_ground_state": ["The learned potential PET-OMat, first guess at the structure, which DFT may not use (16 atoms): 10 s on 4 vCPUs (AMD EPYC).", "r²SCAN single point, 4 runs (16 atoms): from 16 s (64 k-points, spin-polarised) to 48 s (256 k-points, spin-polarised, light settings) on 4 vCPUs, summing to 1.8 min.", "r²SCAN single point, 7 runs (spin-polarised): from 59 s (32 atoms, 128 k-points, light settings) to 3.9 min (64 atoms, 64 k-points, light settings) on 16 vCPUs (Intel Xeon), summing to 15 min.", "r²SCAN relaxation, 2 runs (spin-polarised): 33 s (16 atoms, 216 k-points, 5 steps) and 2.4 min (32 atoms, 120 k-points, 4 steps) on 16 vCPUs (Intel Xeon).", "r²SCAN single point (32 atoms, 128 k-points, spin-polarised, light settings): 53 s on 16 vCPUs (Intel Xeon).", "r²SCAN single point with band energies (16 atoms, 1,210 k-points, bands at 144 k-points, spin-polarised): 60 s on 16 vCPUs (Intel Xeon).", "Together these used 5.4 vCPU-hours."]}}